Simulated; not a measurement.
{"formula": "Ba2Pd4InAs3", "space_group": "P-4m2", "property": "orbital make-up of the electronic states", "method": {"name": "r²SCAN, with Löwdin's projections of the states", "program": "our DFT code", "known_error": "In our tests on 61 crystals, our DFT code and VASP agreed within 0.05 eV on a centre and 1 point on a share nine times in ten, but another choice of orbitals often changes a share by 10 to 60% of itself, and typically moves a centre by 0.1 eV, or by 0.3 for an early metal's d and 0.7 for a metal's p."}, "notes": ["Our DFT code projects the states on free atoms' orbitals, made orthogonal by Löwdin's method, and our own script averages over energy, so counts and shares are approximate.", "A shell's centre is the mean energy of the middle 80% of its filled states, over all its element's atoms, and its marks are the means around their 10% and 90% points. Its count includes its share of the bonds, so a formally empty shell has one too.", "Energies are from the Fermi level, and states are counted down to −12 eV, or −17 for Ba 5p, In 5s, In 5p, As 4s and As 4p. A shell may have gaps between its marks, so its centre is a mean and needn't be a level. Weight in a distant band can pull a mark far out, and the centre too.", "Densities of states are of both spins, and are converged to about 5%, except beside narrow peaks and in dips. Those at the Fermi level are averaged over about 0.1 eV, so beside a steep edge they take in its tail.", "The rest of the states lies in shells that aren't named, such as most elements' outer s, or in no orbital, as between the atoms. Most metals' empty p shells aren't projected on, so their neighbours' counts and shares take in part of that weight.", "The empty d shell of Ba is projected on for the shares, and not for the counts.", "The d shell of Ba is wide enough to take in part of the neighbours' states, so its weight at the Fermi level can be too high.", "These states are calculated without spin–orbit coupling, which would split Ba 5p and In 5p."], "values": {"filled_shells": {"Ba 5p": {"electrons_per_atom": 6.0, "centre_eV": -13.32, "lower_mark_eV": -13.6, "upper_mark_eV": -12.0}, "Pd 4d": {"electrons_per_atom": 9.3, "centre_eV": -3.08, "lower_mark_eV": -4.6, "upper_mark_eV": -1.5}, "In 5s": {"electrons_per_atom": 1.4, "centre_eV": -5.49, "lower_mark_eV": -7.5, "upper_mark_eV": -1.1}, "In 5p": {"electrons_per_atom": 2.0, "centre_eV": null, "lower_mark_eV": null, "upper_mark_eV": -0.3}, "As 4s": {"electrons_per_atom": 1.7, "centre_eV": -11.07, "lower_mark_eV": -12.1, "upper_mark_eV": -5.9}, "As 4p": {"electrons_per_atom": 3.9, "centre_eV": -3.23, "lower_mark_eV": -5.3, "upper_mark_eV": -0.5}}, "states_at_the_fermi_level_per_eV_per_atom": 0.6, "mean_states_per_eV_per_atom_in_ranges_from_the_fermi_level": {"−1.5 to 0 eV": 0.58, "−0.3 to 0 eV": 0.62, "0 to 0.3 eV": 0.47, "0 to 1.5 eV": 0.38}, "shares_at_the_fermi_level_percent": {"As 4p": 33, "Pd 4d": 29, "Ba 5d": 17, "In 5p": 11, "As 4s": 2, "In 5s": 2, "the rest": 6}, "states_at_the_fermi_level_per_eV_per_atom_of_its_element": {"Ba 5d": 0.52, "Pd 4d": 0.43, "In 5s": 0.11, "In 5p": 0.66, "As 4s": 0.049, "As 4p": 0.66}}, "structure": {"cell": {"a": 4.543, "c": 10.568}, "sites": [["Ba", "2g", 0, 0.5, 0.2411], ["Pd", "1a", 0, 0, 0], ["Pd", "1b", 0.5, 0.5, 0], ["Pd", "2g", 0, 0.5, 0.6368], ["In", "1c", 0.5, 0.5, 0.5], ["As", "1d", 0, 0, 0.5], ["As", "2g", 0, 0.5, 0.8805]], "relaxed_in": "r²SCAN", "starting_structure": "a calculated one from the Alexandria database"}, "ground_state": {"method": "r²SCAN", "program": "our DFT code", "energy_above_hull_meV_per_atom": 74, "magnetic_order": "none"}, "notes_on_the_results": {"notes": ["Part of In 5p lies far down, among the s bands, which pull its lower mark down to −10.3 eV, and can pull its centre too, which comes out at −3.25 eV, so neither is given as a value.", "Within 1.5 eV of the Fermi level the density of states, per eV and atom and averaged over about 0.1 eV, is highest (0.86) at −0.90 eV. It stays above half of that from −1.13 to +0.72 eV. Within 1.5 eV of the Fermi level it is lowest (0.16) at the upper end of that range."]}, "run_times": {"this_property": ["Our DFT code, r²SCAN single point with density of states, 2 runs (10 atoms, 256 k-points, 1,575-point k-mesh for the density of states): 38 to 64 s each on 16 vCPUs.", "Of these, the runs added for the analysis of the shells (methods run: r²SCAN) used 10 vCPU-minutes.", "Of these, the runs added for the analysis of the Fermi level (methods run: r²SCAN) used 17 vCPU-minutes.", "A calculation may also rest on runs that weren't added for it."]}}